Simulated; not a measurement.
{"formula": "MoSi2", "space_group": "I4/mmm", "property": "electron–phonon coupling and superconductivity", "method": {"name": "Harmonic phonons and their coupling to the electrons by linear response in r²SCAN, without spin–orbit coupling, and then the isotropic Eliashberg equations, with an assumed μ* of 0.13, the conventional value (arXiv:cond-mat/9604124), which we take at the phonons' root mean square energy", "program": "dft", "known_error": "In our tests on 39 superconductors it gave 0.3 to 5.5 times the measured transition temperature, and typically 1.3 times, on 20 its λ was typically 1.5 times the value inferred from experiment, and a few metals that hardly superconduct, or don't, got transitions of up to 12 K."}, "notes": ["The mesh of phonons stands for a supercell 12 Å wide. The electrons' smearing of 0.4 eV, with which the phonons were calculated, can hide a weak charge-density wave.", "A transition temperature of zero means that none was found down to 0.1 K."], "structure": {"cell": {"a": 3.202, "c": 7.819}, "sites": [["Mo", "2a", 0, 0, 0], ["Si", "4e", 0, 0, 0.3353]], "relaxed_in": "r²SCAN", "starting_structure": "a measured one from the Crystallography Open Database"}, "values": {"electron_phonon_coupling_lambda": 0.08, "lambda_by_the_element_that_moves": {"Mo": 0.03, "Si": 0.05}, "three_lowest_branches_share_of_lambda_percent": 40, "most_strongly_coupled_share_of_the_zone_that_gives_half_of_lambda_percent": 9, "superconducting_temperature_K": 0.0, "superconducting_temperature_at_other_mu_star_K": {"0.10": 0, "0.16": 0}, "superconducting_temperature_anisotropic_K": 0.0, "sommerfeld_coefficient_with_phonon_enhancement_mJ_per_K2_per_mol_of_formula_units": 0.52, "states_of_both_spins_at_fermi_level_per_eV_per_atom": 0.07, "plasma_energy_eV": 2.3, "root_mean_square_fermi_speed_1e6_m_per_s": 0.63, "coupling_weighted_logarithmic_mean_phonon_energy_meV": 29, "coupling_weighted_root_mean_square_phonon_energy_meV": 36, "lambda_times_mean_square_phonon_energy_meV2": 100, "phonon_energy_below_which_half_of_lambda_lies_meV": 34, "highest_phonon_energy_meV": 58}, "measured": ["Measured: Sommerfeld coefficient 0.19 mJ/(K²·mol of atoms) (low-temperature specific heat)."], "ground_state": {"method": "r²SCAN", "program": "dft", "energy_above_hull_meV_per_atom": 0, "magnetic_order": "none"}, "notes_on_the_results": {"notes": ["With an eighth of the points on the mesh for the Fermi surface, λ comes out within 1%. The full mesh's density of states is within 3% of the converged one. The phonons' own mesh wasn't refined. The phonons were calculated directly at only some of the wavevectors that would double the primitive cell, so an instability there could be missed. They are only interpolated at q = (0.5, 0, 0.5) in the reciprocal axes of the cell that is given."]}, "run_times": {"this_property": ["r²SCAN single point (3 atoms, 200 k-points): 1 s on 4 vCPUs (AMD EPYC).", "r²SCAN relaxation (3 atoms, 972 k-points, 4 steps): 4 s on 4 vCPUs (AMD EPYC).", "r²SCAN relaxation (3 atoms, 5,400 k-points, 4 steps): 5 s on 16 vCPUs (AMD EPYC).", "r²SCAN DFPT electron–phonon coupling with its ground state, Boltzmann resistivity and Eliashberg equations (3 atoms, 864 k-points, 32-point q-mesh, 16,384-point fine k- and q-mesh): 6.9 min on 16 vCPUs (AMD EPYC).", "Together these used 1.9 vCPU-hours."]}}